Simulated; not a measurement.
{"formula": "Ti5Ru4In", "space_group": "P4/mmm", "property": "Bader charges", "method": {"name": "r²SCAN, with Bader's analysis of the density", "program": "our DFT code", "known_error": "In our tests on over 100 crystals, our DFT code's and VASP's mean charges of an element differed by 0.01 e in the median, and by about 0.3 e at most, in perchlorates, where our DFT code's match a calculation with all the electrons."}, "notes": ["Sites are numbered by element in the order of the structure's list, and are given only where an element's atoms differ by 0.05 e or more.", "A Bader charge is not an oxidation state: in a salt it's usually smaller, and in an alloy it also counts how the atoms share the space.", "Our own script averages the atoms' charges, and gives any maximum of the density on a bond between two like atoms of a non-metal or metalloid to those atoms.", "Electrons between the atoms, as in an electride, count as an atom's unless the density has a maximum there."], "values": {"mean_charges_e": {"Ti": 1.35, "Ru": -1.49, "In": -0.78}, "charges_of_unlike_sites_e": {"Ti1": 1.45, "Ti2": 1.44, "Ti3": 1.2, "Ru1": -1.44, "Ru2": -1.54}, "mean_basin_volumes_Å3": {"Ti": 9.9, "Ru": 20.1, "In": 23.5}}, "structure": {"cell": {"a": 3.073, "c": 16.217}, "sites": [["Ti", "1a", 0, 0, 0], ["Ti", "2g", 0, 0, 0.1886], ["Ti", "2g", 0, 0, 0.3754], ["Ru", "2h", 0.5, 0.5, 0.094], ["Ru", "2h", 0.5, 0.5, 0.283], ["In", "1d", 0.5, 0.5, 0.5]], "relaxed_in": "r²SCAN", "starting_structure": "a calculated one from the Alexandria database"}, "ground_state": {"method": "r²SCAN", "program": "our DFT code", "energy_above_hull_meV_per_atom": 43, "magnetic_order": "none"}, "run_times": {"this_property": ["Our DFT code, r²SCAN single point with Bader charges (10 atoms, 576 k-points): 54 s on 4 vCPUs (Intel Xeon)."]}}